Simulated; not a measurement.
{"formula": "TaV4Sb4", "space_group": "I4/m", "property": "Mössbauer parameters", "of": {"nucleus": "121Sb"}, "method": {"name": "r²SCAN", "program": "dft", "known_error": "In our tests its isomer shifts missed 16 measured ones by 0.5 mm/s on average, and its quadrupole couplings missed 83 measured ones of various elements, three of them Sb's, by 10% in the median."}, "notes": ["The parameters are for atoms at rest. Velocities are for the γ ray of 37.13 keV. The coupling is eQVzz, for the ground level's tabulated quadrupole moment Q of −543 mb (Stone, IAEA, INDC(NDS)-0833, 2021).", "The hyperfine field rests on the calculated magnetic order, leaves out its orbital and dipolar parts, and isn't given as a value. At Sb in Pd₂MnSb it was 15% too large (Phys. Rev. C 13, OSTI 7362589).", "The isomer shift is against InSb, from the density at the nucleus by a straight line that is fitted to the measured shifts of 16 sites. In our tests that line put InSb itself at +0.47 mm/s, and not at zero. How well it ranks similar crystals hasn't been tested.", "Spin–orbit coupling is left out, which can move the gradients at and beside Ta and Sb. In our tests it moved some heavy elements' by next to nothing, and Bi's in Bi₂Se₃ by over half.", "The gradients are those of the magnetic state, whose order, uneven filling of the orbitals or slight distortion can give a site a gradient or an asymmetry that the structure's symmetry forbids.", "A range runs over a site's atoms, which the magnetic state makes differ.", "The remaining notes are on the crystal's structure and ground state.", "r²SCAN can give a metal moments that are too large, or that the real one lacks, and can choose the wrong order."], "caution": "The crystal's structure or ground state is in some doubt; see the notes after the results.", "values": {"sites": {"Sb": {"isomer_shift_mm_per_s": 0.33, "quadrupole_coupling_mm_per_s": {"from": 5.96, "to": 6.53}, "Vzz_1e21_V_per_m2": {"from": -14.9, "to": -13.6}, "asymmetry": {"from": 0.23, "to": 0.58}, "Vzz_axis": "at right angles to c", "contact_hyperfine_field_T": null}}}, "structure": {"cell": {"a": 10.153, "c": 3.483}, "sites": [["Ta", "2a", 0, 0, 0], ["V", "8h", 0.3134, 0.3863, 0], ["Sb", "8h", 0.066, 0.2854, 0]], "relaxed_in": "r²SCAN", "starting_structure": "a calculated one, made by putting other elements into a structure from the Materials Project or the Crystallography Open Database and relaxing it with the learned potential PET-OMat"}, "ground_state": {"method": "r²SCAN", "program": "dft", "energy_above_hull_meV_per_atom": 37, "magnetic_order": "antiferromagnetic"}, "notes_on_the_results": {"notes": ["At Sb the calculation gives a contact hyperfine field of size 4.5 to 29.4 T.", "By Löwdin's projections, Sb's valence shell holds 1.65 s and 3.60 p electrons, of which the p orbital along the axis of Vzz holds 1.30 electrons, and the two across it 1.15 each on average. These counts move charge from anions to cations, so they compare only between sites with like neighbours, and to about 0.03 electron. In our tests an imbalance of under 0.2 electron followed the gradient poorly. In a few test crystals an s electron was worth about −19 mm/s of shift, and a p electron +1.", "The remaining notes are on the crystal's structure and ground state.", "In its magnetic order, a distortion strains the crystal by up to 1.3% and shifts atoms by up to 0.07 Å, which is averaged out in the structure that is given."]}, "run_times": {"this_property": ["r²SCAN single point with electric field gradients, 2 runs (9 atoms, spin-polarised): 2.5 min (1,029 k-points) and 4.5 min (2,304 k-points) on 16 vCPUs (AMD EPYC).", "r²SCAN single point (9 atoms, 540 k-points, spin-polarised): 68 s on 16 vCPUs (AMD EPYC).", "Together these used 2.2 vCPU-hours."]}}